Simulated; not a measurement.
{"formula": "CuCd3Cl8", "space_group": "C2/m", "property": "effective masses", "method": {"name": "r²SCAN+rVV10 without spin–orbit coupling or phonons, as the bare bands' conductivity masses, averaged over each edge's carriers at 300 K", "program": "The DFT code and BoltzTraP2 26.3.1"}, "notes": ["The layers lie in the ab plane.", "A carrier's mass is the harmonic mean over directions.", "The distance to the next band is the least at one k-point, among the states within 0.1 eV of the edge.", "The moments are held in their order, which a real crystal may have lost at 300 K. Another order, even of nearly the same energy, can halve or double a heavy mass.", "Values are capped at 50 mₑ. A heavier mass is only rough, and the interpolation's noise can make it far too light.", "The remaining notes are on the crystal's structure and ground state.", "Without a U, the gap in r²SCAN+rVV10 of a compound with moments on an open d shell can be several times too narrow.", "r²SCAN+rVV10 can choose the wrong magnetic order, or give one to a crystal that really has none."], "caution": "Some of these results are doubtful; see the notes after them.", "values": {"electron_mass_mₑ": 7.2, "electron_masses_by_direction_mₑ": {"along c": 5.4, "along b": 5.6, "normal to the bc plane": 20}, "electron_mass_within_layers_mₑ": 7.1, "electron_density_of_states_mass_mₑ": 4.2, "effective_density_of_conduction_states_at_300_K_per_cm3": 2.1e+20, "distance_to_the_next_conduction_band_of_its_spin_eV": 2.85, "hole_mass_mₑ": 3.1, "hole_masses_by_direction_mₑ": {"along b": 2.0, "along c": 2.2, "normal to the bc plane": "over 50"}, "hole_mass_within_layers_mₑ": 2.9, "hole_density_of_states_mass_mₑ": 3.9, "effective_density_of_valence_states_at_300_K_per_cm3": 1.9e+20, "distance_to_the_next_valence_band_of_its_spin_eV": 0.38}, "structure": {"cell": {"a": 12.898, "b": 7.594, "c": 7.318, "beta": 127.57}, "sites": [["Cu", "2a", 0, 0, 0], ["Cd", "2b", 0, 0.5, 0], ["Cd", "4e", 0.25, 0.25, 0], ["Cl", "4i", 0.2235, 0, 0.2318], ["Cl", "4i", 0.2446, 0, 0.7504], ["Cl", "8j", -0.0027, 0.2444, 0.7551]], "relaxed_in": "r²SCAN+rVV10", "starting_structure": "a calculated one from the Alexandria database"}, "ground_state": {"method": "r²SCAN+rVV10", "program": "dft", "energy_above_hull_meV_per_atom": 30, "magnetic_order": "antiferromagnetic"}, "notes_on_the_results": {"notes": ["Holes: 1.96 mₑ along b, 2.18 along c and 9200 normal to the bc plane, with a harmonic mean of 3.10. Within the layers the mass runs from 1.96 mₑ along b to 5.87 along a, with a harmonic mean of 2.94. Their density-of-states mass, with all bands and valleys, is 3.88 mₑ. At the edge's own wavevector, the next band of its spin lies 0.38 eV lower. Among the states within 0.1 eV of the edge, that vertical distance is no smaller.", "The gap of these bands, 0.53 eV, is well under HSE06's, 2.45, but HSE06 can overstate the gaps of such compounds, so either may be the nearer.", "The magnetic cell is twice as large as the crystal's primitive cell. That folds the bands, so the next band can be the same one, brought from another wavevector."], "on_the_method": {"known_error": "We have no test on magnets or on bands as narrow as its electrons' and holes', whose masses depend strongly on the functional, and whose real carriers often hop as small polarons."}}, "run_times": {"this_property": ["r²SCAN+rVV10 single point with band energies, 5 runs (24 atoms, 72 k-points, spin-polarised): from 46 s (bands at 33 k-points) to 2.8 min (bands at 320 k-points) on 16 vCPUs (Intel Xeon), summing to 8.5 min.", "BoltzTraP2, band interpolation and Boltzmann transport (24 atoms, 6 bands, 264 irreducible k-points): 3 s on 4 vCPUs (AMD EPYC).", "Together these used 2.3 vCPU-hours."]}}